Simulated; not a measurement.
{"formula": "TbSF", "space_group": "P4/nmm", "property": "Bader charges", "method": {"name": "r²SCAN, with Bader's analysis of the density", "program": "our DFT code", "known_error": "In our tests on ten compounds of lanthanides with 4f in the core, our DFT code's charge on the lanthanide was 0.03 to 0.08 e higher than VASP's, and no other element's differed by more."}, "notes": ["A Bader charge is not an oxidation state: in a salt it's usually smaller, and in an alloy it also counts how the atoms share the space.", "Our own script averages the atoms' charges, and gives any maximum of the density on a bond between two like atoms of a non-metal or metalloid to those atoms.", "The remaining notes are on the crystal's structure and ground state.", "Tb is calculated as trivalent, with its 4f electrons held in the core, so their moment and levels are left out. Its PAW file is pslibrary's, regenerated with an added f projector that was set by agreement with VASP.", "Tb's filled 4f level can really lie above the anions' bands, and narrow the gap greatly.", "The gap in r²SCAN is typically 20 to 30% too narrow, by our tests."], "values": {"mean_charges_e": {"Tb": 2.11, "S": -1.27, "F": -0.84}, "mean_basin_volumes_Å3": {"Tb": 14.2, "S": 23.6, "F": 11.1}}, "structure": {"origin_choice": 2, "cell": {"a": 3.791, "c": 6.813}, "sites": [["Tb", "2c", 0.25, 0.25, 0.2265], ["S", "2c", 0.25, 0.25, 0.6459], ["F", "2a", 0.75, 0.25, 0]], "relaxed_in": "r²SCAN", "starting_structure": "a measured one from the Crystallography Open Database"}, "ground_state": {"method": "r²SCAN", "program": "our DFT code", "energy_above_hull_meV_per_atom": 0, "magnetic_order_without_4f_moments": "none"}, "run_times": {"this_property": ["Our DFT code, r²SCAN single point with Bader charges (6 atoms, 384 k-points): 8 s on 4 vCPUs (AMD EPYC)."]}}